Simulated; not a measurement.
{"material": "amorphous SiO₂/largely crystalline HfO₂ with an oxide layer of 50% La and 50% Pa", "family": "dipole layers between amorphous silica and largely crystalline hafnia", "design": {"dopant": "La", "codopant": "Pa", "share": 50}, "added_cations_1e14_per_cm2": {"La": 3.63, "Pa": 3.63}, "method": "Learned potentials made this structure. NEP89 quenched the two films, and PET-MAD relaxed them, and then, with every mass set to 25 u, melted the middle of the stack at 5000 K, held it at 3200 K for 4.5 ps, cooled it to 1400 K in 9 ps and then to 100 K, and relaxed it. r²SCAN at 500 eV (PAW, Γ point, dipole correction) then relaxed it for up to 12 steps, towards 0.12 eV/Å. Atoms tagged 0 stayed where the potentials put them, and those tagged 2 moved as one body. The undoped stacks' and crystalline oxides' values were calculated beforehand in the DFT code, with the same PAW files. A threshold shift is the vacuum step of a blank, which is the same stack with a layer of HfO₂, less this stack's.", "check_against_measurements": "This method missed its check: for six elements, differences between mean shifts were 0.32 V off, where 0.25 was allowed and predicting no change gives 0.44. That supports a large change's direction, and not its size. The other quantities are unchecked. No measured shift was compared for Pa.", "limits": "There is no silicon channel, gate metal or fixed charge, and the layer was put at the interface by hand. The potentials have no explicit long-range electrostatics. PET-MAD's energies favour large dipoles more than r²SCAN's do, so it probably exaggerates differences between layers. The slab's free faces can set its gap. The melt's height is fixed by an assumed volume for each oxide, which the added thickness mostly repeats.", "note": "This is one small glass. Its step scatters from glass to glass by 0.6 to 1.2 V, depending on the layer, so only the mean of many is a prediction. A state's shares are as the DFT code divides it among the atoms, and another division would give other shares.", "zero_of_the_shifts": "The blank only adds HfO₂ to HfO₂, which should shift nothing, yet its vacuum step lies 0.26 ± 0.05 V from that of the stack with no layer, for an unknown cause. So the zero of these shifts is unsure by about that much, and those from the blank were mostly more negative than the measured ones.", "threshold_shift_of_all_cells_V": {"mean": -0.387, "standard_error": 0.07, "cells": 128, "mean_from_the_stack_with_no_layer": -0.122}, "r2SCAN": {"vacuum_step_hafnia_less_silica_eV": -1.658, "slab_gap_eV": 2.635, "highest_filled_state_shares": {"O": 0.94, "Si": 0.03, "Hf": 0.0, "Pa": 0.01, "La": 0.02}, "lowest_empty_state_shares": {"O": 0.11, "Si": 0.0, "Hf": 0.01, "Pa": 0.88, "La": 0.0}, "threshold_shift_V": -0.204, "largest_force_left_eV_per_angstrom": 0.089, "dopants": {"La": {"effective_coordination_number": 5.59, "oxygen_bond_angstrom": 2.467, "share_of_its_oxygens_on_Si": 0.5, "share_of_its_oxygens_on_Hf": 0.64}, "Pa": {"effective_coordination_number": 5.75, "oxygen_bond_angstrom": 2.203, "share_of_its_oxygens_on_Si": 0.26, "share_of_its_oxygens_on_Hf": 0.74}}, "Si_O_Si_bridges": 40, "oxygens_on_one_Si": 16, "O_O_bonds": 0}, "structure_from_the_learned_potentials": {"cell_angstrom": [10.5, 10.5, 29.0], "elements": "O O O O Si O Si O O O O O Si O O Si Si Si O Si Si O O O Si O Si O O Si O O O Si O O O O O Si Si O O Si O O O O O Si Si O O O O O O Si Si O Si O O O Si Si O O Si O O Si O Hf Hf O O O O O O O O O O O O Hf O O Hf Hf O O O Hf Hf O O Hf O Hf Hf O Hf Hf Hf Hf O O Hf O Hf O O O O O O O O O O Hf O O O O Hf Hf Hf Hf O O O O Hf O Hf O O Hf O O O Pa O La O O La O Pa O O O Pa O O O La O La Pa O O O O", "tags": "010011110010000101000110111100010010000011101100100010111111000110101101212112222211122112221222111211121121112222121111211121222112122222212111111111111111111111111111", "positions_angstrom": [[7.958, 3.794, 7.376], [6.11, 8.597, 9.843], [5.118, 6.359, 5.076], [9.864, 5.05, 5.825], [2.896, 9.65, 9.311], [0.978, 2.901, 9.621], [4.385, 3.875, 9.931], [6.703, 10.282, 11.774], [9.252, 0.925, 7.527], [0.346, 1.408, 5.394], [3.948, 2.698, 10.983], [6.62, 9.999, 7.39], [1.799, 3.466, 8.338], [5.679, 4.941, 7.165], [5.818, 0.955, 5.217], [1.451, 8.062, 11.27], [1.825, 1.175, 6.072], [6.169, 8.752, 11.466], [1.164, 7.209, 6.283], [4.845, 2.131, 5.768], [5.746, 4.946, 5.532], [5.948, 3.711, 9.393], [8.122, 3.552, 13.459], [1.703, 10.051, 6.077], [1.039, 1.432, 10.385], [4.312, 6.071, 13.96], [8.078, 6.341, 11.656], [7.142, 5.029, 11.683], [5.318, 7.782, 7.405], [0.31, 5.913, 6.857], [3.46, 8.271, 5.731], [4.146, 5.234, 10.749], [8.858, 8.914, 8.556], [5.643, 9.071, 8.339], [2.829, 8.591, 10.546], [2.117, 8.838, 8.156], [7.311, 4.863, 5.067], [4.976, 3.59, 5.016], [1.847, 2.175, 7.36], [2.095, 8.552, 6.558], [9.516, 7.517, 9.178], [4.9, 5.501, 18.116], [7.861, 0.679, 9.696], [9.296, 1.217, 5.898], [5.34, 3.603, 13.212], [3.333, 3.812, 8.684], [4.357, 10.012, 8.657], [9.771, 6.56, 7.882], [8.454, 6.741, 10.122], [6.4, 3.652, 7.849], [5.002, 7.804, 5.805], [8.697, 2.614, 5.322], [0.332, 7.789, 10.1], [8.28, 0.032, 5.348], [10.41, 0.395, 9.778], [8.02, 1.088, 14.814], [6.735, 2.312, 11.559], [9.113, 0.05, 8.866], [7.654, 1.028, 11.258], [0.964, 9.31, 12.203], [6.719, 10.214, 5.752], [3.318, 1.574, 5.494], [5.481, 2.404, 7.278], [8.99, 1.193, 12.096], [6.703, 0.164, 15.114], [8.514, 4.124, 5.879], [2.398, 0.566, 9.938], [6.064, 8.851, 5.128], [6.78, 3.67, 12.534], [4.936, 8.703, 12.507], [1.253, 4.799, 7.589], [1.32, 9.89, 13.693], [6.226, 2.409, 22.161], [9.31, 9.108, 19.659], [7.691, 2.407, 23.553], [7.693, 7.849, 19.752], [7.034, 3.663, 16.651], [0.973, 5.909, 22.164], [0.974, 9.414, 22.16], [0.976, 2.412, 22.17], [8.949, 9.422, 21.963], [3.737, 7.663, 23.92], [0.557, 9.308, 18.561], [0.127, 0.288, 14.371], [3.567, 3.594, 15.701], [6.544, 4.155, 23.983], [3.7, 9.424, 21.964], [0.824, 0.969, 18.378], [4.929, 4.133, 20.306], [3.736, 4.161, 23.93], [5.113, 7.658, 22.454], [7.696, 5.906, 23.552], [2.391, 4.177, 20.189], [1.299, 7.662, 23.973], [8.952, 2.41, 21.971], [5.107, 0.66, 22.453], [8.709, 6.041, 19.692], [4.397, 7.684, 20.121], [6.58, 0.496, 16.723], [10.358, 0.662, 22.455], [0.531, 4.281, 13.528], [6.225, 3.949, 18.545], [3.753, 9.686, 19.806], [6.549, 7.657, 23.979], [3.694, 5.77, 19.741], [3.525, 2.436, 19.816], [7.696, 9.411, 23.55], [8.197, 1.885, 16.757], [4.743, 2.558, 18.239], [1.708, 0.16, 16.739], [2.446, 5.909, 23.55], [6.223, 9.409, 22.164], [2.444, 2.411, 23.558], [8.983, 4.161, 23.927], [4.428, 9.693, 17.998], [1.292, 0.659, 23.982], [10.086, 2.704, 18.332], [1.068, 1.801, 11.95], [10.198, 7.491, 20.331], [7.442, 2.098, 18.704], [8.983, 0.659, 23.928], [7.639, 4.302, 20.001], [9.867, 0.678, 20.137], [5.674, 7.496, 14.178], [6.54, 0.66, 23.979], [6.84, 9.057, 14.979], [3.734, 0.662, 23.926], [1.295, 4.163, 23.984], [10.361, 7.662, 22.451], [8.88, 2.619, 19.932], [0.459, 6.297, 13.828], [10.36, 4.159, 22.459], [1.165, 8.51, 14.638], [8.95, 5.912, 21.967], [8.988, 7.663, 23.92], [3.703, 5.907, 21.967], [2.445, 9.414, 23.548], [3.701, 2.414, 21.972], [5.108, 4.156, 22.458], [2.099, 2.621, 18.188], [6.224, 5.905, 22.168], [0.982, 4.326, 18.708], [9.648, 0.536, 17.113], [2.316, 5.819, 18.214], [9.328, 6.362, 12.641], [10.483, 9.139, 16.413], [9.496, 3.207, 15.736], [6.297, 8.269, 17.659], [4.86, 0.712, 20.373], [10.188, 4.26, 20.35], [3.227, 4.536, 12.618], [2.334, 0.643, 19.776], [3.681, 5.56, 16.086], [9.906, 5.517, 18.062], [1.675, 6.774, 12.228], [4.746, 7.537, 16.007], [8.472, 5.288, 16.133], [2.725, 0.152, 13.829], [1.832, 5.881, 15.28], [6.993, 6.182, 14.976], [4.342, 0.918, 12.376], [7.08, 7.583, 12.165], [3.896, 1.222, 16.391], [9.912, 2.364, 13.651], [9.739, 6.86, 15.452], [8.77, 8.674, 17.592], [7.41, 5.911, 17.96], [5.338, 0.748, 14.473]]}, "structure_after_r2SCAN": {"cell_angstrom": [10.5, 10.5, 29.0], "elements": "O O O O Si O Si O O O O O Si O O Si Si Si O Si Si O O O Si O Si O O Si O O O Si O O O O O Si Si O O Si O O O O O Si Si O O O O O O Si Si O Si O O O Si Si O O Si O O Si O Hf Hf O O O O O O O O O O O O Hf O O Hf Hf O O O Hf Hf O O Hf O Hf Hf O Hf Hf Hf Hf O O Hf O Hf O O O O O O O O O O Hf O O O O Hf Hf Hf Hf O O O O Hf O Hf O O Hf O O O Pa O La O O La O Pa O O O Pa O O O La O La Pa O O O O", "tags": "010011110010000101000110111100010010000011101100100010111111000110101101212112222211122112221222111211121121112222121111211121222112122222212111111111111111111111111111", "positions_angstrom": [[7.958, 3.794, 7.376], [6.112, 8.576, 9.828], [5.118, 6.359, 5.076], [9.864, 5.05, 5.825], [2.905, 9.645, 9.298], [0.974, 2.892, 9.616], [4.374, 3.904, 9.903], [6.736, 10.216, 11.762], [9.252, 0.925, 7.527], [0.346, 1.408, 5.394], [3.893, 2.729, 10.943], [6.62, 9.999, 7.39], [1.799, 3.466, 8.338], [5.679, 4.941, 7.165], [5.818, 0.955, 5.217], [1.476, 8.07, 11.201], [1.825, 1.175, 6.072], [6.167, 8.703, 11.442], [1.164, 7.209, 6.283], [4.845, 2.131, 5.768], [5.746, 4.946, 5.532], [5.937, 3.717, 9.389], [8.146, 3.444, 13.351], [1.703, 10.051, 6.077], [1.044, 1.413, 10.354], [4.45, 5.932, 13.932], [8.066, 6.286, 11.603], [7.138, 4.968, 11.632], [5.318, 7.782, 7.405], [0.31, 5.913, 6.857], [3.46, 8.271, 5.731], [4.154, 5.257, 10.734], [8.858, 8.914, 8.556], [5.643, 9.071, 8.339], [2.874, 8.565, 10.51], [2.117, 8.838, 8.156], [7.311, 4.863, 5.067], [4.976, 3.59, 5.016], [1.847, 2.175, 7.36], [2.095, 8.552, 6.558], [9.512, 7.516, 9.163], [4.914, 5.375, 17.963], [7.855, 0.636, 9.658], [9.296, 1.217, 5.898], [5.357, 3.451, 13.125], [3.33, 3.833, 8.659], [4.357, 10.012, 8.657], [9.771, 6.56, 7.882], [8.45, 6.715, 10.088], [6.4, 3.652, 7.849], [5.002, 7.804, 5.805], [8.697, 2.614, 5.322], [0.334, 7.804, 10.066], [8.28, 0.032, 5.348], [10.42, 0.379, 9.753], [8.074, 1.028, 14.722], [6.746, 2.243, 11.455], [9.121, 0.032, 8.845], [7.676, 0.954, 11.219], [1.012, 9.339, 12.117], [6.719, 10.214, 5.752], [3.318, 1.574, 5.494], [5.481, 2.404, 7.278], [9.008, 1.136, 12.048], [6.764, 0.1, 15.032], [8.514, 4.124, 5.879], [2.403, 0.558, 9.93], [6.064, 8.851, 5.128], [6.792, 3.585, 12.452], [4.941, 8.649, 12.482], [1.253, 4.799, 7.589], [1.386, 9.902, 13.608], [6.231, 2.31, 21.996], [9.345, 9.013, 19.505], [7.696, 2.307, 23.389], [7.712, 7.76, 19.639], [7.119, 3.586, 16.554], [0.978, 5.81, 22.0], [0.978, 9.314, 21.996], [0.981, 2.313, 22.006], [8.954, 9.323, 21.799], [3.742, 7.564, 23.755], [0.593, 9.191, 18.397], [0.166, 0.25, 14.292], [3.567, 3.542, 15.54], [6.548, 4.056, 23.818], [3.705, 9.324, 21.8], [0.838, 0.859, 18.227], [4.944, 4.031, 20.154], [3.74, 4.062, 23.766], [5.118, 7.558, 22.29], [7.701, 5.807, 23.388], [2.401, 4.081, 20.025], [1.303, 7.563, 23.808], [8.956, 2.311, 21.807], [5.112, 0.56, 22.288], [8.716, 5.956, 19.549], [4.4, 7.584, 19.944], [6.666, 0.383, 16.646], [10.362, 0.563, 22.291], [0.513, 4.262, 13.405], [6.245, 3.834, 18.407], [3.725, 9.588, 19.65], [6.554, 7.558, 23.814], [3.718, 5.662, 19.587], [3.54, 2.324, 19.662], [7.701, 9.312, 23.385], [8.271, 1.811, 16.654], [4.756, 2.462, 18.093], [1.728, 0.058, 16.611], [2.45, 5.81, 23.385], [6.228, 9.309, 22.0], [2.449, 2.311, 23.394], [8.988, 4.062, 23.762], [4.403, 9.643, 17.853], [1.297, 0.56, 23.818], [10.074, 2.598, 18.163], [1.035, 1.786, 11.928], [10.221, 7.379, 20.157], [7.451, 1.982, 18.585], [8.988, 0.56, 23.764], [7.66, 4.207, 19.843], [9.883, 0.58, 19.976], [5.734, 7.431, 14.09], [6.545, 0.56, 23.814], [6.888, 8.996, 14.868], [3.739, 0.563, 23.762], [1.3, 4.064, 23.82], [10.366, 7.563, 22.287], [8.891, 2.518, 19.783], [0.479, 6.296, 13.717], [10.364, 4.06, 22.294], [1.26, 8.498, 14.514], [8.955, 5.813, 21.803], [8.993, 7.564, 23.756], [3.708, 5.808, 21.802], [2.45, 9.315, 23.384], [3.706, 2.315, 21.808], [5.113, 4.056, 22.294], [2.102, 2.505, 18.043], [6.229, 5.806, 22.003], [0.997, 4.2, 18.557], [9.685, 0.418, 16.975], [2.345, 5.702, 18.039], [9.312, 6.317, 12.589], [10.499, 9.035, 16.259], [9.536, 3.172, 15.617], [6.328, 8.278, 17.552], [4.855, 0.604, 20.207], [10.208, 4.161, 20.181], [3.216, 4.509, 12.59], [2.324, 0.551, 19.647], [3.7, 5.504, 16.0], [9.915, 5.396, 17.894], [1.685, 6.774, 12.147], [4.816, 7.449, 15.915], [8.527, 5.233, 16.047], [2.773, 0.201, 13.737], [1.933, 5.803, 15.031], [7.136, 6.168, 14.86], [4.448, 0.962, 12.294], [7.073, 7.52, 12.125], [3.859, 1.162, 16.224], [9.96, 2.34, 13.534], [9.852, 6.888, 15.394], [8.788, 8.612, 17.492], [7.443, 5.854, 17.81], [5.398, 0.687, 14.405]]}, "run_times": ["melt and quench of 2 cells with the learned potential PET-MAD, 64 runs (168 atoms): 1,933 to 6,230 s each on 4 vCPUs (AMD EPYC, Intel Xeon).", "r²SCAN relaxation, 128 runs (168 atoms): 371 to 2,107 s each on 16 vCPUs (AMD EPYC, Intel Xeon).", "HSE06 single point, 4 runs (168 atoms): 621 to 896 s each on 16 vCPUs (AMD EPYC, Intel Xeon)."]}